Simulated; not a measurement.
{"formula": "Sc2S3", "space_group": "C2/m", "property": "point defect", "of": {"defect": "Cl on S's site", "site": ["S", "4i", 0.2622, 0, 0.7556]}, "method": {"name": "HSE06 supercell at one k-point, with the atoms held where r²SCAN left them after a search in PBEsol, and corrected for its size", "program": "VASP 6.6.1, with our DFT code for the band gap and the permittivities, and pydefect 0.10.1 for the correction"}, "notes": ["Charges from +1 to −1 were calculated, in a supercell of 50 atoms whose images lie 10.4 Å apart. There, at one mean-value k-point, away from Γ, VASP relaxed eleven defect structures with PBEsol, and then, with r²SCAN, the best at each charge that the defect held. A relaxation stops, often at its first step in the second functional, once it is predicted to gain under 4 meV more in the first or 8 meV in the second, and that gain is counted. One that runs out of steps may have up to 50 meV left. The size correction (after Kumagai and Oba) uses a static permittivity of 20 to 22 by axis. Of two sites it is on the one that is lowest at a charge of +1, by 0.08 eV in PBEsol. Its other charges were started only there, and on another site its levels may differ.", "Only the nearest neighbours are listed, so longer bonds may be left out.", "A shallow level's depth isn't the hybrid's own, since the model takes its mass and permittivity from the study in r²SCAN.", "The remaining notes are on the crystal's structure and ground state.", "The gap in r²SCAN is typically 20 to 30% too narrow, by our tests."], "caution": "Some of these results are doubtful; see the notes after them.", "values": {"host_band_gap_eV": 1.92, "stable_charges": [1, 0], "transition_levels": [{"charges": "+1/0", "above_valence_band_eV": 1.9, "below_conduction_band_eV": 0.01, "kind": "shallow donor"}]}, "structure": {"cell": {"a": 6.404, "b": 11.076, "c": 6.37, "beta": 109.55}, "sites": [["Sc", "2a", 0, 0, 0], ["Sc", "2d", 0, 0.5, 0.5], ["Sc", "4g", 0, 0.3328, 0], ["S", "4i", 0.2622, 0, 0.7556], ["S", "8j", 0.2487, 0.338, 0.7595]], "relaxed_in": "r²SCAN", "starting_structure": "a calculated one from the Materials Project"}, "ground_state": {"method": "r²SCAN", "program": "our DFT code", "energy_above_hull_meV_per_atom": 0, "magnetic_order": "none"}, "notes_on_the_results": {"notes": ["VASP then ran HSE06 on two of the defect's structures and on the perfect cell, with the atoms held. Those are the states that were stable in r²SCAN or might become so, and the hybrid hasn't tested any other charge. The valence-band top is the perfect cell's highest level, moved by r²SCAN's step from its k-point to the true top, and the gap of 1.9 eV is HSE06's by our DFT code.", "As the Fermi level rises through the gap, the defect's charge goes from +1 to 0. (+1/0) is shallow: no deeper state of its electron was found, and a hydrogen-like model with a calculated band mass of 0.47 free-electron masses binds it by roughly 0.015 eV. No negative state was found to be stable in the gap.", "Counting from the valence-band top, the study from r²SCAN's energies, in the same gap, has (+1/0) shallow, about 0.015 eV from the conduction-band bottom by a hydrogen-like model.", "At a charge of +1, it has 4 Sc at 2.68 to 2.81 Å, where S had 4 Sc at 2.57 to 2.64 Å.", "In HSE06 some of the charge is in a band at a charge of 0, so that state is left out.", "At a charge of −1 the extra electrons spread widely from each of the search's usual starting structures that settled in PBEsol, whose conduction band lies too low. So four distorted starting structures were relaxed again at a k-point where that band lies 0.41 eV higher. None gave a settled structure with those electrons localised in the gap. A DX centre isn't ruled out.", "These further numbers aren't settled. A state at a charge of 0 isn't counted, since some of the charge is in a band. If it is counted, then by HSE06's own states, at +1 and 0, (+1/0) lies 0.09 eV inside the conduction band. The energy of so spread an electron depends on the cell. At its one k-point, the perfect crystal's lowest empty level lies 0.33 eV above the conduction-band bottom, and the electron gains up to 0.12 eV by exchange with itself.", "Another form of this crystal is 4 meV per atom lower, so this one may be unstable to a distortion that this supercell can't hold."], "on_the_method": {"known_error": "Twenty donors' levels were 0.13 eV from measured ones on average, but the eight deeper than 0.1 eV were 0.3 off and the worst 1.2."}}, "run_times": {"this_property": ["Our DFT code, r²SCAN single point (10 atoms, 36 k-points): 8 s on 4 vCPUs (AMD EPYC).", "Our DFT code, HSE06 single point with band energies (10 atoms, 80 k-points, bands at 2 k-points): 86 s on 16 vCPUs (AMD EPYC).", "Our DFT code, r²SCAN single point with band energies (10 atoms, 100 k-points, bands at 4 k-points): 8 s on 4 vCPUs (AMD EPYC).", "Our DFT code, r²SCAN DFPT Γ-point phonons, permittivity and Born charges with their ground state (10 atoms, 80 k-points, further k-points of its own for the field's response): 44 s on 16 vCPUs (AMD EPYC).", "pydefect, finite-size charge corrections, 11 runs: 2 to 3 s each on 4 vCPUs (AMD EPYC), summing to 25 s.", "Its runs, timed or not, include those on the perfect crystal, and the semilocal search for the defect's structures."]}}